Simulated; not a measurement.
{"material": "amorphous SiO₂/largely crystalline HfO₂ with an oxide layer of 50% Gd and 50% Yb", "family": "dipole layers between amorphous silica and largely crystalline hafnia", "design": {"dopant": "Gd", "codopant": "Yb", "share": 50}, "added_cations_1e14_per_cm2": {"Gd": 3.63, "Yb": 3.63}, "method": "Learned potentials made this structure. NEP89 quenched the two films, and PET-MAD relaxed them, and then, with every mass set to 25 u, melted the middle of the stack at 5000 K, held it at 3200 K for 4.5 ps, cooled it to 1400 K in 9 ps and then to 100 K, and relaxed it. r²SCAN in VASP at 420 eV (PAW, Γ point, dipole correction) then relaxed it for up to 12 steps, towards 0.12 eV/Å. Atoms tagged 0 stayed where the potentials put them, and those tagged 2 moved as one body. A threshold shift is the vacuum step of a blank, which is the same stack with a layer of HfO₂, less this stack's. The learned potential is poor for open 4f shells, so it melted Y in place of Gd, and only the DFT relaxation tells the two apart. There Gd is trivalent, with its 4f electrons held in the core, so their levels are left out of the gap. The learned potential is poor for open 4f shells, so it melted Lu in place of Yb, and only the DFT relaxation tells the two apart. There Yb is trivalent, with its 4f electrons held in the core, so their levels are left out of the gap. Our DFT code has no PAW file of Eu, Gd or Yb with 4f in the core, so VASP calculated these cells. The undoped ones are our DFT code's.", "check_against_measurements": "This method missed its check: for six elements, differences between mean shifts were 0.32 V off, where 0.25 was allowed and predicting no change gives 0.44. That supports a large change's direction, and not its size. The other quantities are unchecked. Measured with Gd alone, in other stacks: about −0.35 V from a cap of unknown dose, though +0.11 V without the gate's silicon overlayer (Caraveo-Frescas et al., Applied Physics Letters, 2012). No measured shift was compared for Yb.", "limits": "There is no silicon channel, gate metal or fixed charge, and the layer was put at the interface by hand. The potentials have no explicit long-range electrostatics. PET-MAD's energies favour large dipoles more than r²SCAN's do, so it probably exaggerates differences between layers. The slab's free faces can set its gap. The melt's height is fixed by an assumed volume for each oxide, which the added thickness mostly repeats.", "note": "This is one small glass. Its step scatters from glass to glass by 0.6 to 1.2 V, depending on the layer, so only the mean of many is a prediction. A state's shares are of its weight inside VASP's PAW spheres, and another division would give other shares.", "zero_of_the_shifts": "The blank only adds HfO₂ to HfO₂, which should shift nothing, yet its vacuum step lies 0.26 ± 0.05 V from that of the stack with no layer, for an unknown cause. So the zero of these shifts is unsure by about that much, and those from the blank were mostly more negative than the measured ones.", "threshold_shift_of_all_cells_V": {"mean": -0.424, "standard_error": 0.083, "cells": 128, "mean_from_the_stack_with_no_layer": -0.159}, "r2SCAN": {"vacuum_step_hafnia_less_silica_eV": -0.742, "slab_gap_eV": 4.223, "highest_filled_state_shares": {"O": 0.94, "Si": 0.0, "Hf": 0.06, "Gd": 0.0, "Yb": 0.0}, "lowest_empty_state_shares": {"O": 0.27, "Si": 0.04, "Hf": 0.27, "Gd": 0.21, "Yb": 0.21}, "threshold_shift_V": -0.881, "largest_force_left_eV_per_angstrom": 0.084, "dopants": {"Gd": {"effective_coordination_number": 4.79, "oxygen_bond_angstrom": 2.27, "share_of_its_oxygens_on_Si": 0.47, "share_of_its_oxygens_on_Hf": 0.63}, "Yb": {"effective_coordination_number": 4.86, "oxygen_bond_angstrom": 2.177, "share_of_its_oxygens_on_Si": 0.58, "share_of_its_oxygens_on_Hf": 0.42}}, "Si_O_Si_bridges": 39, "oxygens_on_one_Si": 18, "O_O_bonds": 0}, "structure_from_the_learned_potentials": {"cell_angstrom": [10.5, 10.5, 29.0], "elements": "O Si O Si O O O Si Si Si Si O O O O O O O Si O O O O O O O O Si Si O O O Si Si Si Si O O O O O Si O Si Si O O Si O O O Si Si Si O O Si O O O O O O O O O O Si Si O O Si O O O O Hf O Hf O Hf O O O O O O O Hf O O O O Hf O Hf Hf Hf Hf Hf O O O O O O O O Hf Hf O O O O O O O O Hf Hf O O Hf O Hf O O Hf O Hf O Hf O O Hf O Hf O Hf Hf O Hf O O Gd Yb Yb Yb O Gd O Gd O O O Yb O O O O O O Gd O", "tags": "11100011011101111000110011011101001011001111000111100000000100000100000112211211111112122112122122112222121111211122211212222222211211212212112211111111111111111111", "positions_angstrom": [[6.698, 4.707, 13.899], [0.622, 1.106, 15.062], [6.093, 2.97, 8.951], [8.991, 2.382, 6.31], [5.299, 9.043, 7.209], [9.316, 6.219, 5.224], [1.758, 8.062, 13.696], [6.776, 2.171, 11.63], [4.609, 7.704, 7.792], [2.233, 5.671, 11.109], [5.893, 4.286, 9.864], [1.85, 10.251, 10.282], [9.418, 9.768, 7.572], [7.6, 2.319, 13.052], [7.082, 5.338, 9.679], [3.012, 4.773, 12.184], [4.475, 4.992, 9.526], [3.86, 3.095, 8.098], [1.38, 1.75, 6.669], [6.755, 5.609, 5.217], [0.759, 2.508, 16.034], [4.923, 7.74, 9.375], [10.026, 8.776, 5.223], [5.055, 3.831, 5.958], [7.345, 6.98, 16.488], [7.761, 1.774, 10.393], [8.08, 2.36, 7.664], [4.655, 7.46, 10.922], [9.987, 6.84, 10.809], [8.874, 6.991, 11.92], [10.437, 7.407, 7.422], [5.732, 0.954, 11.81], [5.292, 5.45, 5.89], [2.692, 6.386, 6.241], [2.618, 0.895, 9.45], [8.342, 5.941, 8.85], [5.414, 6.387, 11.805], [9.66, 5.667, 9.718], [0.071, 2.704, 6.583], [8.96, 0.892, 5.606], [2.01, 4.784, 9.762], [1.288, 7.093, 14.89], [0.821, 6.298, 11.563], [4.891, 10.294, 12.59], [9.948, 10.167, 6.074], [8.339, 5.241, 7.409], [8.464, 3.611, 5.391], [7.183, 1.783, 8.841], [7.794, 8.528, 14.388], [5.677, 9.986, 13.934], [5.964, 3.588, 11.392], [4.161, 2.634, 6.575], [5.199, 0.071, 7.724], [8.218, 5.172, 5.79], [0.951, 0.298, 6.071], [2.693, 2.35, 5.904], [10.4, 7.28, 5.791], [2.547, 5.174, 7.334], [3.906, 0.121, 8.703], [10.295, 8.239, 9.928], [8.208, 7.57, 8.691], [5.4, 6.366, 7.257], [3.919, 6.022, 5.207], [6.625, 0.3, 8.432], [1.715, 1.569, 8.233], [3.022, 2.076, 10.481], [4.995, 1.237, 6.598], [9.597, 8.398, 8.422], [3.162, 4.442, 8.662], [3.12, 7.67, 7.135], [1.366, 6.71, 5.389], [7.63, 3.459, 14.32], [2.823, 6.108, 19.911], [1.777, 9.78, 23.789], [1.778, 6.283, 23.793], [8.177, 6.329, 19.547], [1.478, 6.397, 18.317], [1.775, 2.78, 23.789], [4.123, 7.72, 19.761], [5.02, 9.7, 19.983], [2.632, 9.433, 17.041], [0.101, 4.722, 17.783], [8.024, 4.422, 17.726], [2.528, 8.203, 18.676], [3.864, 3.536, 14.301], [4.182, 4.533, 21.78], [4.526, 9.53, 16.646], [9.432, 4.538, 21.778], [2.928, 8.031, 23.365], [4.676, 6.629, 14.597], [0.056, 9.734, 20.114], [9.435, 8.03, 21.78], [2.861, 2.775, 19.49], [2.924, 1.031, 23.362], [6.703, 1.033, 21.976], [9.44, 8.067, 19.677], [0.342, 9.781, 22.26], [5.593, 6.282, 22.264], [3.95, 4.443, 19.523], [6.16, 9.687, 18.121], [9.428, 1.037, 21.777], [1.457, 4.533, 21.975], [9.468, 9.785, 23.728], [9.466, 2.785, 23.729], [7.131, 9.968, 16.404], [9.47, 6.282, 23.735], [5.408, 6.145, 20.097], [9.035, 4.209, 14.672], [4.751, 5.175, 13.392], [9.403, 4.513, 19.644], [6.707, 4.534, 21.974], [10.365, 7.787, 17.94], [5.647, 1.144, 18.286], [2.873, 4.985, 17.672], [4.178, 1.032, 21.779], [7.029, 6.282, 23.792], [4.219, 9.783, 23.737], [9.093, 1.996, 17.895], [6.869, 2.834, 18.542], [8.174, 1.033, 23.361], [0.188, 6.274, 20.062], [4.219, 6.28, 23.733], [8.178, 8.031, 23.364], [1.462, 8.032, 21.973], [2.924, 4.53, 23.363], [7.026, 2.784, 23.79], [6.709, 8.031, 21.975], [5.589, 2.784, 22.263], [7.028, 9.781, 23.79], [4.044, 1.202, 19.654], [2.509, 0.364, 18.536], [5.59, 9.781, 22.264], [0.193, 3.012, 20.162], [5.544, 4.391, 18.131], [0.339, 2.783, 22.26], [1.959, 7.558, 16.34], [8.176, 4.533, 23.363], [1.453, 1.032, 21.973], [9.495, 3.473, 16.628], [0.341, 6.283, 22.264], [1.587, 0.03, 15.789], [6.726, 6.095, 18.226], [4.184, 8.038, 21.782], [4.216, 2.782, 23.732], [2.748, 2.412, 12.56], [7.588, 0.384, 14.603], [2.233, 9.088, 11.94], [2.434, 4.014, 15.855], [7.977, 9.052, 18.708], [8.979, 8.6, 16.394], [5.434, 7.738, 18.156], [0.375, 1.184, 19.168], [1.602, 5.502, 14.791], [1.063, 1.636, 13.615], [9.635, 0.43, 15.143], [5.794, 8.247, 15.339], [3.026, 7.135, 10.957], [5.34, 2.808, 20.125], [7.919, 3.229, 20.051], [10.15, 7.223, 15.068], [4.603, 8.937, 11.675], [7.414, 2.469, 15.578], [8.451, 6.514, 13.914], [3.374, 0.257, 12.818]]}, "structure_after_r2SCAN": {"cell_angstrom": [10.5, 10.5, 29.0], "elements": "O Si O Si O O O Si Si Si Si O O O O O O O Si O O O O O O O O Si Si O O O Si Si Si Si O O O O O Si O Si Si O O Si O O O Si Si Si O O Si O O O O O O O O O O Si Si O O Si O O O O Hf O Hf O Hf O O O O O O O Hf O O O O Hf O Hf Hf Hf Hf Hf O O O O O O O O Hf Hf O O O O O O O O Hf Hf O O Hf O Hf O O Hf O Hf O Hf O O Hf O Hf O Hf Hf O Hf O O Gd Yb Yb Yb O Gd O Gd O O O Yb O O O O O O Gd O", "tags": "11100011011101111000110011011101001011001111000111100000000100000100000112211211111112122112122122112222121111211122211212222222211211212212112211111111111111111111", "positions_angstrom": [[6.688, 4.728, 13.87], [0.6, 1.144, 15.014], [6.09, 2.972, 8.939], [8.991, 2.382, 6.31], [5.299, 9.043, 7.209], [9.316, 6.219, 5.224], [1.855, 8.051, 13.643], [6.78, 2.197, 11.614], [4.609, 7.704, 7.792], [2.228, 5.717, 11.107], [5.889, 4.291, 9.852], [1.826, 10.276, 10.248], [9.418, 9.768, 7.572], [7.614, 2.361, 13.024], [7.086, 5.333, 9.676], [3.022, 4.845, 12.189], [4.478, 5.0, 9.508], [3.86, 3.095, 8.098], [1.38, 1.75, 6.669], [6.755, 5.609, 5.217], [0.787, 2.562, 15.936], [4.924, 7.747, 9.37], [10.026, 8.776, 5.223], [5.055, 3.831, 5.958], [7.457, 7.067, 16.364], [7.768, 1.793, 10.383], [8.08, 2.36, 7.664], [4.641, 7.491, 10.918], [9.98, 6.863, 10.806], [8.848, 7.062, 11.885], [10.437, 7.407, 7.422], [5.754, 0.968, 11.812], [5.292, 5.45, 5.89], [2.692, 6.386, 6.241], [2.627, 0.908, 9.439], [8.342, 5.941, 8.85], [5.391, 6.411, 11.8], [9.661, 5.678, 9.72], [0.071, 2.704, 6.583], [8.96, 0.892, 5.606], [2.021, 4.807, 9.769], [1.356, 7.126, 14.861], [0.805, 6.313, 11.566], [4.883, 10.316, 12.575], [9.948, 10.167, 6.074], [8.339, 5.241, 7.409], [8.464, 3.611, 5.391], [7.181, 1.786, 8.838], [7.836, 8.67, 14.311], [5.644, 10.008, 13.929], [5.95, 3.6, 11.377], [4.161, 2.634, 6.575], [5.199, 0.071, 7.724], [8.218, 5.172, 5.79], [0.951, 0.298, 6.071], [2.693, 2.35, 5.904], [10.4, 7.28, 5.791], [2.547, 5.174, 7.334], [3.906, 0.121, 8.703], [10.305, 8.251, 9.914], [8.208, 7.57, 8.691], [5.4, 6.366, 7.257], [3.919, 6.022, 5.207], [6.625, 0.3, 8.432], [1.715, 1.569, 8.233], [3.049, 2.091, 10.46], [4.995, 1.237, 6.598], [9.597, 8.398, 8.422], [3.162, 4.442, 8.662], [3.12, 7.67, 7.135], [1.366, 6.71, 5.389], [7.642, 3.501, 14.293], [2.956, 6.262, 19.826], [1.876, 9.941, 23.668], [1.877, 6.443, 23.672], [8.305, 6.483, 19.407], [1.591, 6.537, 18.259], [1.874, 2.94, 23.668], [4.249, 7.863, 19.652], [5.12, 9.846, 19.88], [2.695, 9.543, 16.994], [0.22, 4.835, 17.675], [8.118, 4.569, 17.605], [2.642, 8.331, 18.602], [3.884, 3.586, 14.296], [4.281, 4.693, 21.659], [4.568, 9.675, 16.606], [9.53, 4.698, 21.657], [3.026, 8.192, 23.244], [4.751, 6.676, 14.611], [0.171, 9.877, 20.014], [9.534, 8.191, 21.659], [2.982, 2.916, 19.332], [3.023, 1.191, 23.241], [6.802, 1.194, 21.855], [9.547, 8.223, 19.575], [0.44, 9.941, 22.139], [5.691, 6.442, 22.143], [4.061, 4.589, 19.422], [6.274, 9.843, 18.06], [9.527, 1.197, 21.656], [1.556, 4.693, 21.854], [9.567, 9.945, 23.607], [9.565, 2.945, 23.608], [7.172, 10.05, 16.329], [9.569, 6.443, 23.614], [5.531, 6.307, 19.978], [9.063, 4.246, 14.6], [4.756, 5.231, 13.404], [9.506, 4.666, 19.55], [6.806, 4.694, 21.853], [10.499, 7.945, 17.864], [5.766, 1.292, 18.198], [2.983, 5.134, 17.618], [4.277, 1.192, 21.658], [7.128, 6.442, 23.671], [4.318, 9.944, 23.616], [9.16, 2.16, 17.812], [6.972, 2.984, 18.427], [8.272, 1.193, 23.24], [0.299, 6.425, 19.963], [4.318, 6.44, 23.612], [8.277, 8.192, 23.242], [1.561, 8.192, 21.852], [3.023, 4.69, 23.242], [7.124, 2.945, 23.669], [6.808, 8.191, 21.854], [5.687, 2.944, 22.142], [7.127, 9.941, 23.669], [4.17, 1.352, 19.548], [2.645, 0.494, 18.445], [5.689, 9.942, 22.143], [0.295, 3.183, 20.06], [5.65, 4.541, 18.032], [0.438, 2.943, 22.139], [2.04, 7.649, 16.281], [8.275, 4.693, 23.242], [1.552, 1.192, 21.852], [9.577, 3.616, 16.547], [0.44, 6.444, 22.143], [1.52, 0.064, 15.792], [6.844, 6.226, 18.118], [4.283, 8.198, 21.661], [4.314, 2.942, 23.611], [2.719, 2.47, 12.549], [7.57, 0.427, 14.508], [2.219, 9.139, 11.915], [2.502, 4.055, 15.887], [8.089, 9.224, 18.635], [9.124, 8.781, 16.295], [5.574, 7.886, 18.019], [0.503, 1.338, 19.056], [1.676, 5.534, 14.802], [1.02, 1.576, 13.531], [9.61, 0.479, 15.101], [5.832, 8.317, 15.376], [3.009, 7.18, 10.928], [5.439, 2.96, 20.019], [8.008, 3.416, 19.932], [10.217, 7.279, 14.99], [4.603, 8.974, 11.648], [7.416, 2.527, 15.556], [8.418, 6.597, 13.916], [3.368, 0.296, 12.777]]}, "run_times": ["melt and quench of 2 cells with the learned potential PET-MAD, 64 runs (164 atoms): 2,868 to 4,470 s each on 4 vCPUs (AMD EPYC, Intel Xeon).", "r²SCAN relaxation in VASP, 128 runs (164 atoms): 917 to 5,126 s each on 16 vCPUs (AMD EPYC, Intel Xeon).", "HSE06 single point in VASP, 4 runs (164 atoms): 1,371 to 2,022 s each on 16 vCPUs (AMD EPYC, Intel Xeon)."]}